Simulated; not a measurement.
{"formula": "Ba2PdIr3O12", "space_group": "R-3m", "property": "relaxed structure and formation energy", "method": {"name": "r²SCAN", "program": "Our DFT code, and our DFT code for spin–orbit coupling, in r²SCAN's locally collinear form", "known_error": "On oxides and halides in our tests, it missed measured formation enthalpies by 0.07 eV per atom and volumes by 1% on average. Its competing phases and elements may have used any of our builds. Put on one zero, their energies agreed within 0.13 meV per atom in nine of ten, but about one magnetic run in fifty ended in another state."}, "notes": ["A learned potential took the relaxation's first steps, and DFT finished it. No distortion of lower symmetry was looked for, except any that an order of spins or orbitals brings, so the crystal may be unstable against one.", "The values with spin–orbit coupling rest on a further run, with no atom moved and the spins started along c. All the others leave it out. In our tests on six compounds, our DFT code and VASP differed by 0.01 eV per atom on average in the coupling's effect on the formation energy.", "The hull is built from a list of measured and predicted phases of these elements, in the same method. Most of those were relaxed by a learned potential and then loosely by DFT, which in a few left the potential's cell as it was.", "In our tests the cohesive energies of 22 transition metals missed by 0.4 eV per atom on average, and a compound carries its elements' errors in proportion.", "The states at the Fermi level are averaged over about 0.1 eV.", "A label such as O1 counts that element's sites, in the structure's order.", "The formation energy is relative to bcc Ba, fcc Pd (ferromagnetic in r²SCAN, unlike the real metal; the moments lower that metal by about 10 meV per Pd atom), fcc Ir and O₂ molecules.", "Our list of phases has no other structure of this formula, so none was compared.", "Without a U, r²SCAN can turn an insulating oxide or halide with moments into a metal.", "The magnetic orders were compared without spin–orbit coupling, which is strong on Ir, and can change which is lowest.", "r²SCAN can give a metal moments that are too large, or that the real one lacks, and can choose the wrong order."], "caution": "Some of these results are doubtful; see the notes after them.", "structure": {"cell": {"a": 7.114, "c": 16.777}, "sites": [["Ba", "6c", 0, 0, 0.3827], ["Pd", "3a", 0, 0, 0], ["Ir", "9d", 0.5, 0, 0.5], ["O", "18h", 0.1398, 0.8602, 0.1832], ["O", "18h", 0.1451, 0.8549, 0.9452]], "relaxed_in": "r²SCAN", "before_relaxation": {"source": "a calculated one from the Alexandria database", "space_group": "R-3m", "cell": {"a": 7.214, "c": 16.944}, "sites": [["Ba", "6c", 0, 0, 0.384], ["Pd", "3a", 0, 0, 0], ["Ir", "9d", 0.5, 0, 0.5], ["O", "18h", 0.1407, 0.8593, 0.1817], ["O", "18h", 0.1468, 0.8532, 0.9456]]}}, "values": {"formation_energy_eV_per_atom": -1.312, "energy_above_hull_meV_per_atom": 35, "cohesive_energy_eV_per_atom": 4.85, "band_gap_eV": 0.0, "states_at_fermi_level_per_eV_per_atom": 0.29, "unenhanced_sommerfeld_coefficient_mJ_per_K2_per_mol_of_atoms": 0.68, "density_g_per_cm3": 7.79, "volume_Å3_per_atom": 13.62, "magnetic_order": "ferrimagnetic", "kind_of_order_is_decided_in_this_method": true, "net_moment_μB_per_formula_unit": 0.02, "formation_energy_with_spin_orbit_eV_per_atom": -1.336, "band_gap_with_spin_orbit_eV": 0.0, "states_at_fermi_level_with_spin_orbit_per_eV_per_atom": 0.27, "dimensions_of_bonding": 3, "is_polar": false, "nearest_neighbours_Å": {"Ir–O": 1.9, "Pd–O": 2.01, "Ba–O": 2.9}, "neighbours": {"Ba": "9 O (3 at 2.90, 3 at 2.92 and 3 at 3.28 Å) [6 more O at 3.57 Å]", "Pd": "6 O at 2.01 Å [PdO₆ octahedron, angles 79 to 101°]", "Ir": "6 O (2 at 1.90 and 4 at 1.93 Å) [IrO₆ octahedron, angles 79 to 101°]", "O1": "2 Ir at 1.93 Å (134° apart) and 2 Ba at 2.92 and 3.28 Å", "O2": "1 Ir at 1.90 Å, 1 Pd at 2.01 Å (Ir–O–Pd 125°) and 1 Ba at 2.90 Å"}, "shortest_distances_of_other_pairs_Å": {"Pd–Ir": 3.47, "Ir–Ir": 3.56, "Ba–Ba": 3.94}, "lowest_mixture_of_other_formulas": [{"formula": "Ba4Ir6O19", "space_group": "I23", "share_of_atoms": 0.763, "formation_energy_eV_per_atom": -1.574, "structure_is_by_analogy": true}, {"formula": "BaPd8O16", "space_group": "P2/c", "share_of_atoms": 0.146, "formation_energy_eV_per_atom": -0.733, "structure_is_by_analogy": true}, {"formula": "PdIrO4", "space_group": "P2/m", "share_of_atoms": 0.053, "formation_energy_eV_per_atom": -0.719, "structure_is_from": "our own calculations"}, {"formula": "O2", "space_group": "C2/m", "share_of_atoms": 0.038, "formation_energy_eV_per_atom": -0.028, "structure_is_from": "the Materials Project"}], "energy_above_that_mixture_meV_per_atom": 35}, "notes_on_the_results": {"notes": ["Through its 9 O, Ba shares a face with 1 Ba, edges with 6 Ir, and corners with 3 Pd and 3 Ir. Through its 6 O, Pd shares corners with 6 Ba and 6 Ir. Through its 6 O, Ir shares edges with 4 Ba, and corners with 2 Ba, 2 Pd and 4 Ir (Ir–O–Ir 134°).", "In its magnetic order, a distortion strains the crystal by up to 0.3% and shifts atoms by up to 0.07 Å, which is averaged out in the structure that is given.", "The run with the coupling was started afresh, and also from larger moments. They ended up to 0.6 meV per atom apart, and the lowest is given, though there may be lower states. With the coupling, single spins ended up to 85° from their starting order and axis, so its changes include that.", "With spin–orbit coupling, Ir's spin density can point many ways within each atom, and r²SCAN has no unique form for that. The run with it takes the locally collinear form, which follows the spin's direction at each point. The gap and Ir's spin can depend strongly on that choice, and on the code. The projected form, which is our DFT code's default and takes only the spin along one axis, tends to give narrower gaps, and the multicollinear form wider ones. None is known to be the most accurate. We haven't tested this form's energies or densities of states against another code."]}, "run_times": {"relaxation_and_ground_state": ["The learned potential PET-MAD, first guess at the structure, which DFT may not use (18 atoms): 14 s on 4 vCPUs (AMD EPYC).", "Our DFT code, r²SCAN single point, 6 runs (18 atoms): from 11 s (5×5×5 k-mesh, light settings) to 29 s (50 k-points, spin-polarised) on 4 vCPUs (AMD EPYC), summing to 1.9 min.", "Our DFT code, r²SCAN single point, 9 runs: from 8 s (18 atoms, 7×7×7 k-mesh) to 49 s (36 atoms, 64 k-points, spin-polarised, light settings) on 16 vCPUs (AMD EPYC), summing to 3.7 min.", "Our DFT code, r²SCAN relaxation, 7 runs (spin-polarised): from 41 s (18 atoms, 196 k-points, 7 steps) to 3.4 min (36 atoms, 98 k-points, 8 steps) on 16 vCPUs (AMD EPYC), summing to 11 min.", "Our DFT code, r²SCAN single point with band energies (18 atoms, 484 k-points, bands at 271 k-points, spin-polarised): 75 s on 16 vCPUs (AMD EPYC).", "Our DFT code, r²SCAN single point (18 atoms, 75 k-points, with the density of states on a finer mesh, spin-polarised): 8.2 min on 4 vCPUs (Intel Xeon).", "Our DFT code, r²SCAN+SOC single point, 2 runs (18 atoms, 75 k-points, with the density of states on a finer mesh): 39 to 43 min each on 4 vCPUs (Intel Xeon).", "Together these used 10 vCPU-hours."]}}